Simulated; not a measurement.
{"formula": "CeRh3B", "space_group": "Pm-3m", "property": "plasma frequency and Fermi velocity", "method": {"name": "r²SCAN", "program": "The DFT code and BoltzTraP2 26.3.1", "known_error": "In our tests on 28 metals, its plasma frequencies missed the measured ones by 13% in the median and were mostly too high, most of all in the magnets Fe and FeSn, at 1.7 and 2.6 times the measured."}, "notes": ["BoltzTraP2 interpolated the bands from 650 irreducible k-points. The sums over the Fermi surface are at 300 K, without spin–orbit coupling. The plasma frequency is Drude's, unscreened. All electrons are taken to have one mean free path λ, which isn't calculated. Correlations that make electrons heavier are left out.", "These are the figures of the magnetic order that is given, and can change much with that order.", "Where Ce's 4f states lie at the Fermi level, their correlation can make the real velocity and plasma frequency far lower.", "The remaining notes are on the crystal's structure and ground state.", "r²SCAN leaves the 4f electron of trivalent Ce at the Fermi level, which can make an insulator a metal. A partly filled 4f shell has several states in r²SCAN, and a calculation can end in one that is up to 0.1 eV per atom above the lowest."], "caution": "The crystal's structure or ground state is in some doubt; see the notes after the results.", "structure": {"cell": {"a": 4.208}, "sites": [["Ce", "1a", 0, 0, 0], ["Rh", "3c", 0, 0.5, 0.5], ["B", "1b", 0.5, 0.5, 0.5]], "relaxed_in": "r²SCAN", "starting_structure": "a measured one from the Crystallography Open Database"}, "values": {"plasma_frequency_eV": 1.99, "rms_fermi_velocity_1e5_m_per_s": 1.6, "resistivity_times_mean_free_path_1e-16_ohm_m2": 36.9, "spin_polarisation_of_current_percent": -29}, "ground_state": {"method": "r²SCAN", "program": "dft", "energy_above_hull_meV_per_atom": 0, "magnetic_order": "ferromagnetic", "kind_of_order_is_decided_in_this_method": false}, "notes_on_the_results": {"notes": ["The mean plasma frequency is 1.19 eV for the majority spin and 1.60 eV for the minority spin, which add in squares. In these sums the two spins have 0.86 and 0.03 states per eV and atom, with root-mean-square velocities of 0.97 and 6.63 × 10⁵ m/s. With one relaxation time, the current's spin polarisation is 29%, in favour of the minority spin.", "The remaining notes are on the crystal's structure and ground state.", "The magnetic order is undecided, since the lowest states are too close to rank with confidence. DFT often gives a metal weak moments that the real one lacks, so this one's may not be real."]}, "run_times": {"this_property": ["r²SCAN single point with band energies, 2 runs (5 atoms, 1,372 k-points, spin-polarised): 35 s (bands at 56 k-points) and 41 s (bands at 110 k-points) on 4 vCPUs (AMD EPYC).", "r²SCAN single point with band energies, 5 runs (5 atoms, 1,372 k-points, spin-polarised): from 18 s (bands at 280 k-points) to 24 s (bands at 650 k-points) on 16 vCPUs, summing to 1.8 min.", "BoltzTraP2, band interpolation and Boltzmann transport, 4 runs (5 atoms, 20 bands): from 15 s (56 irreducible k-points) to 20 s (650 irreducible k-points) on 4 vCPUs (AMD EPYC), summing to 69 s.", "Together these used 38 vCPU-minutes."]}}